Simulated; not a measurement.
{"formula": "InRhF6", "space_group": "R-3", "property": "elastic stiffness", "method": {"name": "r²SCAN, from the stresses under strains of about 1% with the atoms relaxed, at 0 K", "program": "dft", "known_error": "In our tests of r²SCAN on semiconductors and insulators without moments, the bulk modulus was typically 6% from the measured one (167 crystals), and the shear modulus 4%, mostly too high (57)."}, "notes": ["The constants are the independent ones, in Voigt's notation, with x along a and y in the plane of a and b.", "The first three moduli are a polycrystal's, as Hill's means of Reuss's and Voigt's bounds, and they give the sound speeds and the Debye temperature. The hydrostatic bulk modulus is a single crystal's, in the limit of zero pressure. The minimum conductivity is Cahill's estimate of what vibrations alone would carry in the same solid fully disordered, at high temperature, and isn't the crystal's.", "An elastically stable crystal can still have unstable vibrations.", "The remaining notes are on the crystal's structure and ground state.", "In our tests on compounds of Rh, Ir, Pd, Pt or Au with oxygen or a halogen, the gap in r²SCAN was typically 30 to 50% narrower than HSE06's, which may itself be too wide."], "caution": "Some of these results are doubtful; see the notes after them.", "structure": {"cell": {"a": 5.056, "c": 14.168}, "sites": [["In", "3a", 0, 0, 0], ["Rh", "3b", 0, 0, 0.5], ["F", "18f", 0.0122, 0.3526, 0.2483]], "relaxed_in": "r²SCAN", "starting_structure": "a calculated one, made by putting other elements into a structure from the Materials Project or the Crystallography Open Database and relaxing it with the learned potential PET-OMat"}, "values": {"bulk_modulus_GPa": 40.2, "shear_modulus_GPa": 28.1, "young_modulus_GPa": 68.4, "poisson_ratio": 0.22, "elastically_stable": true, "elastic_constants_GPa": {"C11": 65.9, "C12": 7.7, "C13": 38.2, "C33": 92.3, "C44": 49.6, "C14": -22.4, "C15": -2.5}, "density_g_per_cm3": 5.27, "hydrostatic_bulk_modulus_GPa": 36.8, "bulk_modulus_bounds_GPa": [36.8, 43.6], "shear_modulus_bounds_GPa": [21.3, 35.0], "universal_anisotropy_index": 3.4, "bulk_over_shear_modulus": 1.43, "young_moduli_along_x_y_z_GPa": [39.7, 39.7, 52.6], "linear_compressibilities_along_x_y_z_per_TPa": [14.0, 14.0, -0.72], "longitudinal_sound_speed_km_per_s": 3.84, "transverse_sound_speed_km_per_s": 2.31, "mean_sound_speed_km_per_s": 2.56, "debye_temperature_K": 323, "minimum_lattice_thermal_conductivity_W_per_m_K": 0.85}, "ground_state": {"method": "r²SCAN", "program": "dft", "energy_above_hull_meV_per_atom": 19, "magnetic_order": "none"}, "notes_on_the_results": {"notes": ["The crystal is so anisotropic that its polycrystal's shear modulus, and what follows from that, is only a rough guide."]}, "run_times": {"this_property": ["r²SCAN relaxation in a fixed cell for the elastic constants, 4 runs (8 atoms, 200 k-points, 4 steps): 11 to 16 s each on 16 vCPUs (AMD EPYC), summing to 55 s.", "r²SCAN relaxation in a fixed cell for the elastic constants (8 atoms, 200 k-points, 3 steps): 9 s on 4 vCPUs (AMD EPYC).", "Together these used 15 vCPU-minutes."]}}